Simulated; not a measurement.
{"formula": "BaAg2GeSe4", "space_group": "I222", "property": "point defect", "of": {"defect": "Al on Ge's site"}, "method": {"name": "r²SCAN+rVV10 supercell at one k-point, searched from several starting structures in PBEsol, corrected for its size, and set against HSE06's band edges", "program": "VASP 6.6.1, with our DFT code for the band edges and the permittivity, and pydefect 0.10.1 for the correction", "known_error": "Twenty-four acceptors' levels were 0.26 eV from measured ones on average, and mostly too deep; formation energies were 0.5 eV off for Schottky and Frenkel pairs, nearly all in halides, and a like calculation of neutral oxygen vacancies was 0.8 eV off."}, "notes": ["Only the nearest neighbours are listed, so longer bonds may be left out.", "The remaining notes are on the crystal's structure and ground state.", "r²SCAN+rVV10 puts Cu's and Ag's filled d levels too high, so such a compound's gap is typically 0.6 to 1.1 eV too narrow, and can close."], "caution": "Some of these results are doubtful; see the notes after them.", "structure": {"cell": {"a": 7.05, "b": 7.276, "c": 8.221}, "sites": [["Ag", "4i", 0, 0, 0.3148], ["Ba", "2b", 0.5, 0, 0], ["Ge", "2d", 0, 0.5, 0], ["Se", "8k", 0.1927, 0.3081, 0.8377]], "relaxed_in": "r²SCAN+rVV10", "starting_structure": "a measured one from the Crystallography Open Database"}, "values": {"host_band_gap_eV": 0.92, "stable_charges": [0, -1], "transition_levels": [{"charges": "0/-1", "above_valence_band_eV": 0.04, "below_conduction_band_eV": 0.89, "kind": "shallow acceptor"}], "formation_energy_with_fermi_level_at_valence_band_top_eV": {"0": -0.21, "-1": -0.17}, "formation_energy_with_fermi_level_in_mid_gap_eV": -0.64, "growth_for_these_energies": {"favours_the_defect": "most", "chemical_potentials_from_elements_at_0_K_eV": {"Al": -2.74, "Ge": -1.28}, "in_equilibrium_with": ["solid Ag₂Se from the Materials Project", "solid BaSe₃ from the Materials Project", "solid Ba₂AlSe₄ (structure by analogy)", "solid BaAl₂Se₄ from the Materials Project"]}}, "ground_state": {"method": "r²SCAN+rVV10", "program": "our DFT code", "energy_above_hull_meV_per_atom": 0, "magnetic_order": "none"}, "notes_on_the_results": {"notes": ["Its formation energy is below zero at every Fermi level, so either the crystal takes up this defect in bulk, or a competing phase that would limit it isn't listed.", "Charges from +1 to −1 were calculated, in a supercell of 48 atoms whose images lie 11.0 Å apart. There, at one mean-value k-point, away from Γ, VASP relaxed six defect structures with PBEsol, and then, with r²SCAN+rVV10, the best at each charge that the defect held. A relaxation stops, often at its first step in the second functional, once it is predicted to gain under 4 meV more in the first or 8 meV in the second, and that gain is counted. One that runs out of steps may have up to 50 meV left. The size correction (after Kumagai and Oba) uses a static permittivity of 10.3 to 14.1 by axis, from our DFT code's perturbation theory with r²SCAN. That functional gives this crystal a direct gap of only 0.42 eV, so the permittivity is a rough one, from a coarse k-mesh that avoids the points of high symmetry.", "Aligned by the mean electrostatic potential, HSE06's valence-band top lies 0.30 eV below r²SCAN+rVV10's, and its conduction-band bottom 0.24 eV above r²SCAN+rVV10's, whose gap is 0.38 eV with the supercell's settings. Unless it is said below, a deep level stays put while those edges move, so its depth changes by that edge's shift.", "The level (0/−1) is shallow: no deeper state of its hole was found by a search that began in PBEsol, and a hydrogen-like model with a calculated band mass of 0.37 free-electron masses binds it by roughly 0.036 eV.", "At a charge of −1, it has 4 Se at 2.37 Å, where Ge had 4 Se at 2.36 Å."]}, "run_times": {"this_property": ["Our DFT code, r²SCAN single point, 2 runs (8 atoms): 8 s (4×4×4 k-mesh) and 15 s (192 k-points) on 4 vCPUs (AMD EPYC).", "Our DFT code, r²SCAN single point with band energies, 3 runs (8 atoms): from 12 s (108 k-points, bands at 4 k-points) to 30 s (108 k-points, bands at 95 k-points) on 4 vCPUs (AMD EPYC), summing to 55 s.", "Our DFT code, HSE06 single point with band energies (8 atoms, 4×4×4 k-mesh, bands at 1 k-point): 70 s on 16 vCPUs (AMD EPYC).", "Our DFT code, HSE06 single point (8 atoms, 4×4×4 k-mesh): 31 s on 16 vCPUs (AMD EPYC).", "Our DFT code, r²SCAN DFPT permittivity and Born charges with their ground state (8 atoms, 45 k-points): 7.3 min on 4 vCPUs (AMD EPYC).", "Our DFT code, r²SCAN DFPT Γ-point phonons with their ground state (8 atoms, 45 k-points): 8.6 min on 16 vCPUs (AMD EPYC).", "pydefect, finite-size charge corrections, 5 runs: 2 s each on 4 vCPUs (Intel Xeon), summing to 10 s.", "Its runs, timed or not, include those on the perfect crystal, and any on an element, but not those behind its hull of competing phases."]}}